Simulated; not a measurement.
{"material": "amorphous Si₀.₉Ge₀.₁O₂ on 4H-SiC", "family": "amorphous insulators on GaN and silicon carbide", "design": {"channel": "4H-SiC", "host": "Si", "guest": "Ge", "share": 0.1, "nitrogen": 0}, "what": "one cell of amorphous Si₀.₉Ge₀.₁O₂", "formula": "Ge4O78Si35", "method": "Quenched from the melt with the learned potential PET-MAD, which also gave the vibrations, and relaxed with its cell in r²SCAN (our DFT code). The gap with vibrations is from one snapshot, so its difference from the gap at rest is noisy. A gap is at Γ. It passes over one filled level for every 20 anions, and up to as many empty ones that are spread over fewer than ten atoms. The optical permittivity is from r²SCAN in VASP.", "check_against_measurements": {"summary": "Barriers for holes were compared with 18 photoemission values from three groups, mostly of simple oxides on GaN. A change of insulator within one group's values was 0.63 eV off, against 1.03 eV for predicting no change, but among the metal oxides alone it was hardly better than predicting no change. Barriers for electrons failed the same check (1.6 eV off, no better than no change), and oxynitrides, the interface's own dipole and the other properties are unchecked.", "properties": {"barrier for holes": {"bar": "missed, with an error in a change of 0.63 eV, where 0.5 was allowed and predicting no change gives 1.03", "least_change_taken_as_resolved": "0.65 eV"}}, "failed": {"barrier for electrons": "an error in a change of 1.63 eV, against a bar of 0.50 and 1.60 for predicting no change"}}, "known_limit": "Against 12 measured cases on GaN and SiC, ten of this method's conduction edges were within about 0.8 eV, as often high as low. MgO's was about 3 eV too low, and that of an oxide of Al and Ti 1.5 eV too high. So a change in the barrier for electrons between insulators was no better than predicting none.", "caveats": ["By our own rule, a cell is partly crystallised if its cations' strongest Bragg peak is over half a perfect crystal's. Glassy ones have 0.15 to 0.4 of it, and some lie between.", "The hybrid's gaps of these glasses can miss those of real films by about 2 eV either way. Silica's is 9.9 eV against a measured 8.9 (Afanas'ev and Stesmans, 2000), and MgO's barriers on GaN are 2.3 eV for holes and 0.1 for electrons, against a measured 1.2 and 2.8 (Supardan and colleagues, 2019)."], "quench_ps": 13.8, "partly_crystallised": false, "density_g_cm3": 2.479, "optical_permittivity_zz": 2.231, "gap_ev": {"r2scan": 5.779, "hse06": 6.983, "dielectric_dependent_pbe0": 9.899, "dielectric_dependent_pbe0_with_vibrations": 9.566}, "cations": {"Ge": {"anions_around": 4.0, "median_bond_angstrom": 1.735}, "Si": {"anions_around": 4.0, "median_bond_angstrom": 1.619}}, "largest_force_left_ev_angstrom": 0.035, "structure_from_learned_potential": {"lattice_angstrom": [[11.907, 0.0, 0.0], [0.0, 11.907, 0.0], [0.0, 0.0, 11.907]], "sites_fractional": [["O", 0.9177, 0.0353, 0.2054], ["Ge", 0.1522, 0.5771, 0.7841], ["O", 0.2773, 0.6814, 0.0109], ["O", 0.2973, 0.0403, 0.9803], ["Si", 0.8901, 0.9005, 0.2179], ["O", 0.5286, 0.3878, 0.8733], ["Si", 0.2293, 0.3023, 0.3273], ["O", 0.2134, 0.4738, 0.0435], ["Si", 0.5479, 0.4812, 0.9678], ["O", 0.2379, 0.2524, 0.0027], ["O", 0.2, 0.8168, 0.1535], ["Si", 0.8287, 0.328, 0.282], ["O", 0.4228, 0.9148, 0.4934], ["Si", 0.7811, 0.9078, 0.4511], ["O", 0.0271, 0.6713, 0.4783], ["O", 0.5239, 0.8031, 0.3259], ["Si", 0.3008, 0.5529, 0.9789], ["Si", 0.0048, 0.0472, 0.8093], ["O", 0.0997, 0.1127, 0.8886], ["Si", 0.4275, 0.3451, 0.4771], ["O", 0.2779, 0.5375, 0.8469], ["O", 0.5123, 0.9342, 0.6845], ["O", 0.427, 0.6251, 0.4086], ["O", 0.1541, 0.9713, 0.3045], ["O", 0.5789, 0.5877, 0.2558], ["Si", 0.7669, 0.5167, 0.6402], ["O", 0.5101, 0.1804, 0.8929], ["O", 0.0714, 0.9385, 0.7643], ["Si", 0.9525, 0.3353, 0.9266], ["O", 0.8492, 0.5801, 0.5541], ["O", 0.4603, 0.7559, 0.854], ["Si", 0.6632, 0.2855, 0.5882], ["O", 0.5137, 0.0522, 0.0665], ["O", 0.0266, 0.5742, 0.8583], ["O", 0.854, 0.9952, 0.5249], ["O", 0.3763, 0.2693, 0.7518], ["O", 0.3566, 0.2466, 0.5344], ["Si", 0.8767, 0.1194, 0.5755], ["Si", 0.3762, 0.5927, 0.5293], ["O", 0.2336, 0.1678, 0.3214], ["O", 0.5924, 0.2629, 0.702], ["O", 0.7508, 0.4355, 0.2514], ["Si", 0.003, 0.3065, 0.4655], ["Si", 0.8928, 0.5622, 0.8758], ["O", 0.1871, 0.7569, 0.3573], ["Ge", 0.6008, 0.7184, 0.8749], ["Si", 0.8391, 0.147, 0.1951], ["O", 0.7522, 0.387, 0.6063], ["O", 0.1294, 0.3291, 0.4178], ["O", 0.5908, 0.7534, 0.5224], ["O", 0.0001, 0.829, 0.2525], ["O", 0.3267, 0.8781, 0.7185], ["Si", 0.0881, 0.3517, 0.6911], ["O", 0.7994, 0.902, 0.3169], ["O", 0.8643, 0.2324, 0.9164], ["Si", 0.3906, 0.9565, 0.6206], ["Si", 0.5425, 0.8574, 0.4503], ["O", 0.9097, 0.3644, 0.3844], ["O", 0.7614, 0.1158, 0.0881], ["O", 0.7527, 0.1811, 0.5743], ["O", 0.8192, 0.5438, 0.7626], ["Si", 0.9124, 0.6991, 0.5475], ["Si", 0.1542, 0.7209, 0.4825], ["O", 0.8548, 0.6725, 0.9461], ["Si", 0.389, 0.9954, 0.0746], ["Si", 0.2152, 0.0684, 0.2334], ["O", 0.3251, 0.0738, 0.6402], ["O", 0.4779, 0.9629, 0.8875], ["O", 0.6205, 0.4525, 0.0793], ["O", 0.3846, 0.6857, 0.2022], ["O", 0.751, 0.6305, 0.1337], ["O", 0.3562, 0.3523, 0.3569], ["O", 0.1482, 0.8336, 0.5607], ["O", 0.8399, 0.8364, 0.108], ["Si", 0.554, 0.0628, 0.9365], ["Si", 0.5022, 0.2772, 0.8018], ["O", 0.6166, 0.5777, 0.9022], ["O", 0.1764, 0.2478, 0.6706], ["O", 0.3979, 0.86, 0.07], ["O", 0.6485, 0.9423, 0.4583], ["O", 0.0427, 0.3336, 0.0273], ["Si", 0.7814, 0.7301, 0.0454], ["O", 0.1486, 0.4733, 0.6821], ["Si", 0.6757, 0.5263, 0.1808], ["Ge", 0.0835, 0.8149, 0.6922], ["O", 0.6823, 0.0506, 0.8937], ["Si", 0.1338, 0.8431, 0.2677], ["O", 0.8241, 0.7853, 0.492], ["Si", 0.3166, 0.7609, 0.112], ["O", 0.1414, 0.0974, 0.1198], ["O", 0.4276, 0.5222, 0.0124], ["O", 0.9033, 0.2694, 0.1796], ["O", 0.9514, 0.7517, 0.6687], ["Si", 0.5769, 0.6788, 0.6322], ["O", 0.3999, 0.4601, 0.5441], ["O", 0.6715, 0.7864, 0.9829], ["Si", 0.1697, 0.3498, 0.0714], ["O", 0.1707, 0.7183, 0.7575], ["O", 0.876, 0.4467, 0.9458], ["O", 0.9642, 0.1766, 0.4862], ["O", 0.5642, 0.3138, 0.4908], ["Si", 0.3061, 0.2088, 0.6525], ["O", 0.7657, 0.2023, 0.301], ["O", 0.6391, 0.5598, 0.624], ["Ge", 0.8066, 0.1021, 0.9496], ["O", 0.6413, 0.7424, 0.7358], ["O", 0.9412, 0.1084, 0.7003], ["Si", 0.4817, 0.6754, 0.2961], ["O", 0.3397, 0.0298, 0.1959], ["O", 0.2453, 0.6306, 0.5287], ["O", 0.4417, 0.6537, 0.6337], ["Si", 0.1904, 0.1237, 0.9927], ["O", 0.9076, 0.0092, 0.8989], ["O", 0.9971, 0.3576, 0.5908], ["Si", 0.4433, 0.8759, 0.7922], ["O", 0.1856, 0.3439, 0.2059], ["O", 0.0225, 0.3383, 0.8088]]}, "structure_after_r2scan": {"lattice_angstrom": [[11.392, 0.264, -0.54], [0.264, 12.038, -0.511], [-0.54, -0.511, 12.367]], "sites_fractional": [["O", 0.8919, 0.0351, 0.2282], ["Ge", 0.1417, 0.5873, 0.7943], ["O", 0.3119, 0.6563, 0.0165], ["O", 0.29, 0.0303, 0.9824], ["Si", 0.8714, 0.9024, 0.2172], ["O", 0.5877, 0.3491, 0.9013], ["Si", 0.2065, 0.3022, 0.3282], ["O", 0.202, 0.4694, 0.0551], ["Si", 0.5484, 0.462, 0.9695], ["O", 0.2211, 0.2432, 0.0263], ["O", 0.2053, 0.7936, 0.1505], ["Si", 0.8405, 0.3335, 0.2726], ["O", 0.4271, 0.9376, 0.5143], ["Si", 0.7894, 0.8972, 0.4477], ["O", 0.017, 0.6589, 0.4538], ["O", 0.5255, 0.7983, 0.3623], ["Si", 0.2968, 0.5238, 0.9889], ["Si", 0.0065, 0.0449, 0.7866], ["O", 0.0883, 0.1092, 0.8873], ["Si", 0.418, 0.3376, 0.4862], ["O", 0.2559, 0.5128, 0.8609], ["O", 0.5147, 0.9407, 0.7129], ["O", 0.4473, 0.607, 0.4005], ["O", 0.1625, 0.9638, 0.2885], ["O", 0.6182, 0.6015, 0.2707], ["Si", 0.7687, 0.5183, 0.6302], ["O", 0.5008, 0.1552, 0.8676], ["O", 0.0718, 0.928, 0.7549], ["Si", 0.9357, 0.3533, 0.9148], ["O", 0.8534, 0.5638, 0.5463], ["O", 0.4207, 0.762, 0.8385], ["Si", 0.6698, 0.2739, 0.5986], ["O", 0.5053, 0.0679, 0.0716], ["O", 0.0227, 0.6111, 0.873], ["O", 0.8796, 0.9833, 0.5142], ["O", 0.4046, 0.3036, 0.7521], ["O", 0.3309, 0.2676, 0.5461], ["Si", 0.8964, 0.1124, 0.5596], ["Si", 0.3843, 0.5888, 0.5093], ["O", 0.2068, 0.169, 0.3105], ["O", 0.6198, 0.2396, 0.7108], ["O", 0.7963, 0.4534, 0.2327], ["Si", 0.9906, 0.2981, 0.4667], ["Si", 0.8849, 0.5852, 0.8722], ["O", 0.1742, 0.7576, 0.35], ["Ge", 0.555, 0.6972, 0.8799], ["Si", 0.8748, 0.155, 0.1801], ["O", 0.7427, 0.3872, 0.6207], ["O", 0.11, 0.3337, 0.4177], ["O", 0.6011, 0.7866, 0.5668], ["O", 0.9942, 0.8301, 0.2231], ["O", 0.3143, 0.9096, 0.7152], ["Si", 0.0752, 0.3625, 0.6997], ["O", 0.7986, 0.883, 0.3182], ["O", 0.8388, 0.2573, 0.8879], ["Si", 0.3954, 0.9779, 0.6377], ["Si", 0.5483, 0.8694, 0.4783], ["O", 0.872, 0.3505, 0.4024], ["O", 0.8958, 0.1311, 0.0549], ["O", 0.7673, 0.1769, 0.5648], ["O", 0.8223, 0.562, 0.7508], ["Si", 0.9122, 0.6813, 0.5347], ["Si", 0.1467, 0.7099, 0.4616], ["O", 0.8275, 0.6893, 0.9434], ["Si", 0.3896, 0.9934, 0.0792], ["Si", 0.2082, 0.0626, 0.2256], ["O", 0.3444, 0.1032, 0.6563], ["O", 0.4925, 0.9471, 0.9085], ["O", 0.6363, 0.4872, 0.076], ["O", 0.4102, 0.6873, 0.2067], ["O", 0.7778, 0.6477, 0.1423], ["O", 0.3431, 0.3378, 0.3665], ["O", 0.1526, 0.8133, 0.556], ["O", 0.8012, 0.8561, 0.1033], ["Si", 0.551, 0.0647, 0.9502], ["Si", 0.5313, 0.2624, 0.8067], ["O", 0.5451, 0.5557, 0.8828], ["O", 0.1825, 0.2693, 0.6975], ["O", 0.4003, 0.8577, 0.0787], ["O", 0.6572, 0.9473, 0.4675], ["O", 0.018, 0.3416, 0.0274], ["Si", 0.7604, 0.7353, 0.0489], ["O", 0.1105, 0.4894, 0.6858], ["Si", 0.706, 0.5478, 0.1821], ["Ge", 0.0995, 0.8033, 0.6826], ["O", 0.6912, 0.0687, 0.9539], ["Si", 0.1337, 0.8357, 0.2534], ["O", 0.8178, 0.7733, 0.4872], ["Si", 0.3337, 0.7521, 0.1143], ["O", 0.1277, 0.0806, 0.1109], ["O", 0.4192, 0.4534, 0.0101], ["O", 0.958, 0.2592, 0.2307], ["O", 0.9673, 0.7321, 0.6538], ["Si", 0.5749, 0.6899, 0.6397], ["O", 0.4154, 0.4637, 0.5399], ["O", 0.622, 0.7496, 0.0039], ["Si", 0.1525, 0.3523, 0.0828], ["O", 0.1885, 0.7135, 0.7606], ["O", 0.8665, 0.473, 0.9314], ["O", 0.9729, 0.1648, 0.4722], ["O", 0.5553, 0.2883, 0.5072], ["Si", 0.3136, 0.2359, 0.6657], ["O", 0.7563, 0.2298, 0.219], ["O", 0.6409, 0.5755, 0.6009], ["Ge", 0.822, 0.1235, 0.9283], ["O", 0.6241, 0.7231, 0.7647], ["O", 0.9726, 0.1134, 0.679], ["Si", 0.5028, 0.6725, 0.3105], ["O", 0.342, 0.0355, 0.1955], ["O", 0.2443, 0.6127, 0.4891], ["O", 0.4346, 0.6697, 0.6137], ["Si", 0.1776, 0.116, 0.9984], ["O", 0.8828, 0.0255, 0.8372], ["O", 0.9853, 0.3421, 0.593], ["Si", 0.4334, 0.8848, 0.7983], ["O", 0.1687, 0.3563, 0.2141], ["O", 0.0136, 0.3547, 0.8112]]}, "run_times": ["r²SCAN and HSE06 on the channel's crystal in our DFT code (8 atoms): 8 s on 16 vCPUs (Intel Xeon).", "melt, quench and vibrations of the glass with PET-MAD, 6 runs (117 atoms): 914 to 1,904 s each on 4 vCPUs (AMD EPYC, Intel Xeon).", "r²SCAN relaxation of the glass in our DFT code, 6 runs (117 atoms): 102 to 720 s each on 16 vCPUs (AMD EPYC, Intel Xeon).", "levels of the glass in our DFT code, once with HSE06 and twice with dielectric-dependent PBE0, 6 runs (117 atoms): 226 to 558 s each on 16 vCPUs (AMD EPYC, Intel Xeon).", "melt and quench of the insulator on the channel with PET-MAD, 10 runs (288 atoms): 1,011 to 1,777 s each on 16 vCPUs (AMD EPYC).", "r²SCAN relaxation of the stack in our DFT code, 10 runs (384 atoms): 192 to 573 s each on 16 vCPUs (Intel Xeon)."]}